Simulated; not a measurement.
{"formula": "Sc4ZrAu5", "space_group": "Pmmm", "property": "magnetic ground state among collinear orders", "method": {"name": "r²SCAN", "program": "dft", "known_error": "On metals with no moment on V to Ni or in an f shell in our tests, it told rightly whether a magnet has a net moment or is an antiferromagnet in 4 of 7, gave moments to 7 of 18 that have no magnetic order, and made weak magnets' moments several times too large. Its competing phases and elements may have used any of our builds. Put on one zero, their energies agreed within 0.13 meV per atom in nine of ten, but about one magnetic run in fifty ended in another state."}, "notes": ["The moments are spins alone, and a site's is that within a sphere whose radius is about 0.4 of its atom's shortest bond.", "The values with spin–orbit coupling rest on a further run, with no atom moved and the spins started along c. All the others leave it out.", "The polarisation is averaged over about 0.1 eV.", "r²SCAN can give a metal moments that are too large, or that the real one lacks, and can choose the wrong order."], "caution": "Some of these results are doubtful; see the notes after them.", "structure": {"cell": {"a": 3.373, "b": 6.769, "c": 17.057}, "sites": [["Sc", "4u", 0, 0.2403, 0.2018], ["Sc", "4u", 0, 0.2536, 0.4007], ["Zr", "2m", 0, 0.2726, 0], ["Au", "1d", 0.5, 0, 0.5], ["Au", "1h", 0.5, 0.5, 0.5], ["Au", "2s", 0.5, 0, 0.0924], ["Au", "2s", 0.5, 0, 0.3084], ["Au", "2t", 0.5, 0.5, 0.1165], ["Au", "2t", 0.5, 0.5, 0.2959]], "relaxed_in": "r²SCAN", "starting_structure": "a calculated one from the Alexandria database"}, "values": {"magnetic_order": "ferromagnetic", "kind_of_order_is_decided_in_this_method": false, "net_moment_μB_per_formula_unit": 0.79, "magnetisation_T": 0.047, "site_moments_μB": {"Zr": 0.49}, "spin_polarisation_at_fermi_level_percent": 9, "with_spin_orbit": {"sizes_of_spin_moments_μB": {"Zr": 0.5}, "net_spin_moment_μB_per_formula_unit": 0.81}, "without_it_on_the_same_k_points": {"sizes_of_spin_moments_μB": {"Zr": 0.5}, "net_spin_moment_μB_per_formula_unit": 0.81}, "list_of_orders_from_another_structure_or_filling": [{"order": "spins opposed in none of the Zr–Zr pairs at 3.37 Å, none at 4.77 Å and all at 17.11 Å", "energy_meV_per_magnetic_atom": 0.0}, {"order": "parallel spins", "energy_meV_per_magnetic_atom": 0}, {"order": "spins opposed in none of the Zr–Zr pairs at 3.37 Å, none at 4.77 Å and half at 17.11 Å", "energy_meV_per_magnetic_atom": 0.5}, {"order": "spins opposed in 1/4 of the Zr–Zr pairs at 3.37 Å, half at 4.77 Å and none at 17.11 Å", "energy_meV_per_magnetic_atom": 9.7}]}, "ground_state": {"method": "r²SCAN", "program": "dft", "energy_above_hull_meV_per_atom": 18}, "notes_on_the_results": {"notes": ["By their coarse meshes of k-points, the list's energies can be several meV off.", "The runs in the list of orders had another structure, spin state or filling of the orbitals than the ground state, so their energies don't measure the coupling of its spins.", "The crystal's relaxation began in space group P4/mmm with 10 atoms in the primitive cell, and didn't keep that symmetry.", "The magnetic order is undecided, since the lowest states are too close to rank with confidence. One of them has opposed spins and no net moment, and the values are for another.", "This is the lowest state found from ten collinear starts. The list's distances and energies, per Zr, are from rougher runs with fewer k-points, on the structure to which parallel spins first relaxed. With the two compared states relaxed and with the full k-points, the best other state (spins opposed in 1/4 of the pairs at 3.37 Å, half at 4.77 Å and none at 17.11 Å) lies 2.5 meV per Zr higher. The list leaves out further states, from +21 up.", "Parallel spins gain 39 meV per Zr by a distortion that changes the crystal's symmetry, to which an opposed order led, and the comparison allows for that."]}}